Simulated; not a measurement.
{"formula": "Ga3AlAs4", "space_group": "P-43m", "property": "a dopant's or impurity's charge states, levels and formation energy", "of": {"defect": "Nb on Ga's site"}, "series": ["Guests on Ga's site in Ga3AlAs4 (P-43m)", "Nb on Ga's site in different crystals"], "results": {"r²SCAN": {"method": {"name": "r²SCAN supercell at one k-point, searched from several starting structures in PBEsol, corrected for its size, and set against HSE06's band edges, with the energies of the states that are stable or nearly so from a larger supercell of 96 atoms at four k-points", "program": "VASP 6.6.1 for the supercells and the alignment of the band edges, and our DFT code for the host's permittivities, gap in HSE06 and competing phases, with our own scripts for the search, the relaxations and the size correction", "known_error": "As it's run here, against 33 measured levels of 4d and 5d metals on a site (21 in Si or Ge), this method was 0.18 eV off on average, or 14% of the gap (35% at worst), and mostly too high, where guessing mid-gap is 26% off. Any that it didn't find in the gap (5) count as at its edge. That passed our mark. The tests of the method as it's run here weren't blind: the calculation, and our rules for which values count, were refined after results on those cases had been seen, though nothing was fitted to them. Formation energies were checked only for 8 interstitial 3d metals in Si, and were 0.43 eV (16%) from measured ones on average, and mostly too low.", "formation_energies": "They are VASP's, all shifted by under 0.01 eV, which is our DFT code's difference from it on single points at a charge of 0, each with its own elements. That is because VASP's PAW files here are lighter."}, "values": {"host_band_gap_in_HSE06_eV": 1.67, "stable_charges": [2, 1, 0], "transition_levels": [{"charges": "+2/+1", "above_valence_band_eV": 0.03, "below_conduction_band_eV": 1.65}, {"charges": "+1/0", "above_valence_band_eV": 0.45, "below_conduction_band_eV": 1.22}], "formation_energy_with_fermi_level_at_valence_band_top_eV": {"+2": 1.91, "+1": 1.93, "0": 2.38, "-1": 4.28}, "formation_energy_with_fermi_level_in_mid_gap_eV": 2.38, "growth_for_these_energies": {"favours_the_defect": "most", "chemical_potentials_from_elements_at_0_K_eV": {"Nb": -1.35, "Ga": -0.67}, "in_equilibrium_with": ["solid GaAs from the Materials Project", "solid NbAs from the Materials Project"]}, "unpaired_electrons": {"+2": 0, "+1": 1, "0": 2}, "capture_of_a_carrier": {"check_of_the_relaxation_energy": {"method": "r²SCAN in VASP, on its own structures, corrected for each cell's size", "in_the_first_supercell_at_one_k_point_eV": 0.1, "in_96_atoms_with_four_k_points_eV": 0.11}, "charge_before": 1, "captures": "electron", "zero_phonon_line_eV": 1.22, "relaxation_energy_eV": 0.1, "mean_phonon_energy_meV": null, "huang_rhys_factor": null, "classical_barrier_to_nonradiative_capture_eV": null, "emission_peak_if_radiative_eV": 1.12, "emission_width_at_300_K_eV": 0.17}}, "bader_charges": {"method": "Bader's partition of r²SCAN's density in our DFT code, on VASP's structures and spins, in units of e. They are usually much smaller than formal charges.", "by_the_cell's_charge": {"+2": {"guest": 1.48, "atom_that_it_replaces": 0.77, "nearest_neighbours": [{"element": "As", "count": 4, "mean_charge": -1.12, "in_the_perfect_crystal": -1.1}]}, "+1": {"guest": 1.38, "atom_that_it_replaces": 0.77, "nearest_neighbours": [{"element": "As", "count": 4, "mean_charge": -1.17, "in_the_perfect_crystal": -1.1}]}, "0": {"guest": 1.24, "atom_that_it_replaces": 0.77, "nearest_neighbours": [{"element": "As", "count": 4, "mean_charge": -1.22, "in_the_perfect_crystal": -1.1}]}}}, "second_code": {"method": "Our DFT code repeated the stable states in r²SCAN as single points on VASP's structures and spins, with its own PAW files and its own energies of the elements. It then searched each for a lower electronic state, with the spin free and the atoms held. The structures, the band edges, any change in a larger supercell and any hydrogen-like estimate are taken from the first calculation, so those aren't checked.", "levels_above_valence_band": {"(+2/+1)": {"VASP_eV": 0.03, "dft_eV": 0.02, "difference_as_percent_of_the_gap": -0.2}, "(+1/0)": {"VASP_eV": 0.45, "dft_eV": 0.46, "difference_as_percent_of_the_gap": 0.1}}, "formation_energy_from_the_elements_in_mid_gap": {"VASP_eV": 1.71, "dft_eV": 1.71, "difference_as_percent": -0.1}, "search_by_charge": {"+2": "It found no state more than 0.05 eV lower.", "+1": "It found no state more than 0.05 eV lower.", "0": "It found no state more than 0.05 eV lower."}}, "g0w0": {"method": "Our DFT code ran G₀W₀ from r²SCAN, without spin–orbit coupling, on the host's own cell, with a k-mesh of 3×3×3, and on the defect's closed shells, with the supercell's 48 sites and one k-point. A closed shell's quasiparticle gives the level with the atoms held, and our own code corrects that for the cell's size, taking its charge as a point. VASP's energy of the relaxation that follows is added where an electron leaves, and subtracted where one arrives. A level that takes several electrons at once is the mean of its steps. These levels weren't converged in the cell's size or checked against measurements, and a d or f level can depend strongly on the functional from which G₀W₀ starts.", "host's_gap_eV": 1.77, "levels": {"(+2/+1)": {"r²SCAN's_level_as_percent_of_HSE06's_gap": 1, "G₀W₀'s_level_above_its_valence_band_eV": 0.2, "as_percent_of_its_gap": 12, "steps": [{"from_charge": 2, "to_charge": 1, "G₀W₀'s_level_with_the_atoms_held_eV": 0.26, "r²SCAN's_relaxation_energy_eV": 0.09, "change_in_a_larger_supercell_eV": 0.03}]}}}}, "HSE06": {"method": {"name": "HSE06 supercell at one k-point, with the atoms relaxed from where r²SCAN left them after a search in PBEsol, and corrected for its size, with r²SCAN's changes of energy in a larger supercell of 96 atoms at four k-points", "program": "Our DFT code, after the semilocal runs in VASP 6.6.1, with our own scripts for the search, the relaxations and the size correction", "known_error": "As it's run here, against 33 measured levels of 4d and 5d metals on a site (21 in Si or Ge), this method was 0.12 eV off on average, or 10% of the gap (32% at worst), and mostly too high, where guessing mid-gap is 26% off. Any that it didn't find in the gap (6) count as at its edge. That passed our mark. The tests of the method as it's run here weren't blind: the calculation, and our rules for which values count, were refined after results on those cases had been seen, though nothing was fitted to them."}, "values": {"host_band_gap_eV": 1.67, "stable_charges": [1, 0], "transition_levels": [{"charges": "+1/0", "above_valence_band_eV": 0.41, "below_conduction_band_eV": 1.26}], "capture_of_a_carrier": {"check_of_the_relaxation_energy": {"method": "r²SCAN in VASP, on its own structures, corrected for each cell's size", "in_the_first_supercell_at_one_k_point_eV": 0.1, "in_96_atoms_with_four_k_points_eV": 0.11}, "charge_before": 1, "captures": "electron", "zero_phonon_line_eV": 1.26, "relaxation_energy_eV": 0.12, "mean_phonon_energy_meV": 30, "huang_rhys_factor": 4.0, "classical_barrier_to_nonradiative_capture_eV": 2.67, "emission_peak_if_radiative_eV": 1.14, "emission_width_at_300_K_eV": 0.2}}}, "DD-RSH-CAM": {"method": {"name": "DD-RSH-CAM supercell at one k-point, with the atoms relaxed from where r²SCAN left them after a search in PBEsol, and corrected for its size, with r²SCAN's changes of energy in a larger supercell of 96 atoms at four k-points", "program": "Our DFT code, after the semilocal runs in VASP 6.6.1, with our own scripts for the search, the relaxations and the size correction", "known_error": "As it's run here, against 31 measured levels of 4d and 5d metals on a site (21 in Si or Ge), this method was 0.17 eV off on average, or 13% of the gap (32% at worst), and mostly too high, where guessing mid-gap is 25% off. Any that it didn't find in the gap (6) count as at its edge. That passed our mark. It gave no value for 2 more. The tests of the method as it's run here weren't blind: the calculation, and our rules for which values count, were refined after results on those cases had been seen, though nothing was fitted to them."}, "values": {"host_band_gap_eV": 1.89, "stable_charges": [1, 0], "transition_levels": [{"charges": "+1/0", "above_valence_band_eV": 0.41, "below_conduction_band_eV": 1.49}]}}}, "formation_energy_from_the_elements_in_mid_gap": {"about": "The guest comes from its element at 0 K, and any atom that it replaces returns to its own, so no compound limits their chemical potentials. The Fermi level is in the middle of HSE06's gap, and each method has its own lowest charge there. The elements have r²SCAN's structures and magnetic orders in each method, but for weak moments and moves worth under 0.05 eV, and any change that r²SCAN found in a larger supercell is added in each. Unless it's noted otherwise, the r²SCAN and rev-vdW-DF2 values are VASP's, shifted by our DFT code's difference from it on single points in r²SCAN. The HSE06 value comes from the same code and supercells as its levels, with no dispersion forces. The rev-vdW-DF2 value comes from single points in VASP on r²SCAN's structures and spins, at each charge within 0.5 eV of the lowest in r²SCAN. HSE06's and rev-vdW-DF2's formation energies haven't been checked against measurements. HSE06's value rests on elemental Nb, and a hybrid is poorly suited to a metal with partly filled d bands.", "r²SCAN": {"program": "VASP, shifted towards our DFT code", "charge": 0, "energy_eV": 1.71}, "HSE06": {"program": "our DFT code", "charge": 0, "energy_eV": 1.74, "by_charge_with_fermi_level_at_valence_band_top_eV": {"+1": 1.33, "0": 1.74}}, "rev-vdW-DF2": {"program": "VASP, shifted towards our DFT code", "charge": 0, "energy_eV": 2.19}, "agreement": {"on_the_sign": "they agree", "spread_eV": 0.48, "spread_as_percent_of_the_mean_size": 26}}, "explaining_quantities": {"about": "These are for the first supercell, and the charges that came out stable, except those whose energy is only an estimate. Each functional relaxes from the last one's structure, and stops once it's predicted to gain under 8 meV more (16 in r²SCAN, after its first step), so distances may be a few hundredths of an Å off its own minimum, or still the last one's. One k-point can split bonds that should be equal, by as much as 6% for a soft centre in a narrow gap, and so a splitting of that size doesn't show a real distortion. A guest's move off its site may be false too. Orbitals are Kohn–Sham ones at the supercell's one k-point, which misses the band edges, and count from that functional's own valence-band top with no correction for the cell's charge, so they aren't transition levels. The nearest atoms needn't all be bonded.", "host_band_edges_on_r²SCAN's_structure_with_the_mean_potentials_aligned": {"r²SCAN": {"valence_band_top_eV": 0.0, "conduction_band_bottom_eV": 1.28}, "HSE06": {"valence_band_top_eV": -0.18, "conduction_band_bottom_eV": 1.49}}, "host_static_permittivity_in_r²SCAN_principal_values": [12.6, 12.6, 12.6], "r²SCAN": {"moments_and_shares": "within VASP's atomic spheres", "nearest_atoms_of_the_replaced_atom_Å": {"As": [2.46, 2.46, 2.46, 2.46]}, "by_charge": {"+2": {"nearest_atoms_Å": {"As": [2.5, 2.5, 2.5, 2.51]}, "guest_off_its_site_Å": 0.03, "largest_move_of_a_host_atom_Å": 0.09, "the_cell's_moment_μB": 0, "highest_filled_orbital": {"eV": -0.77, "percent_on_the_guest": 2}, "lowest_empty_orbital": {"eV": 0.35, "percent_on_the_guest": 66}}, "+1": {"nearest_atoms_Å": {"As": [2.53, 2.53, 2.53, 2.53]}, "guest_off_its_site_Å": 0.02, "largest_move_of_a_host_atom_Å": 0.1, "the_cell's_moment_μB": 1, "moment_on_the_guest_μB": 0.73, "highest_filled_orbital": {"eV": 0.0, "percent_on_the_guest": 63}, "lowest_empty_orbital": {"eV": 0.48, "percent_on_the_guest": 74}}, "0": {"nearest_atoms_Å": {"As": [2.56, 2.56, 2.56, 2.56]}, "guest_off_its_site_Å": 0.01, "largest_move_of_a_host_atom_Å": 0.11, "the_cell's_moment_μB": 2, "moment_on_the_guest_μB": 1.35, "highest_filled_orbital": {"eV": 0.32, "percent_on_the_guest": 73}, "lowest_empty_orbital": {"eV": 1.66, "percent_on_the_guest": 44}}}}, "HSE06": {"moments_and_shares": "Hirshfeld's and Voronoi's, in our DFT code", "nearest_atoms_of_the_replaced_atom_Å": {"As": [2.46, 2.46, 2.46, 2.46]}, "by_charge": {"+1": {"nearest_atoms_Å": {"As": [2.51, 2.51, 2.51, 2.51]}, "guest_off_its_site_Å": 0.02, "largest_move_of_a_host_atom_Å": 0.07, "the_cell's_moment_μB": 1, "moment_on_the_guest_μB": 0.82, "highest_filled_orbital": {"eV": -0.21, "percent_on_the_guest": 43}, "lowest_empty_orbital": {"eV": 0.98, "percent_on_the_guest": 57}}, "0": {"nearest_atoms_Å": {"As": [2.54, 2.54, 2.54, 2.54]}, "guest_off_its_site_Å": 0.01, "largest_move_of_a_host_atom_Å": 0.09, "the_cell's_moment_μB": 2, "moment_on_the_guest_μB": 1.56, "highest_filled_orbital": {"eV": 0.1, "percent_on_the_guest": 54}, "lowest_empty_orbital": {"eV": 2.02, "percent_on_the_guest": 29}}}}, "DD-RSH-CAM": {"moments_and_shares": "Hirshfeld's and Voronoi's, in our DFT code", "nearest_atoms_of_the_replaced_atom_Å": {"As": [2.46, 2.46, 2.46, 2.46]}, "by_charge": {"+1": {"nearest_atoms_Å": {"As": [2.49, 2.5, 2.5, 2.5]}, "guest_off_its_site_Å": 0.03, "largest_move_of_a_host_atom_Å": 0.07, "the_cell's_moment_μB": 1, "moment_on_the_guest_μB": 0.83, "highest_filled_orbital": {"eV": -0.26, "percent_on_the_guest": 41}, "lowest_empty_orbital": {"eV": 1.05, "percent_on_the_guest": 55}}, "0": {"nearest_atoms_Å": {"As": [2.53, 2.53, 2.53, 2.53]}, "guest_off_its_site_Å": 0.01, "largest_move_of_a_host_atom_Å": 0.08, "the_cell's_moment_μB": 2, "moment_on_the_guest_μB": 1.57, "highest_filled_orbital": {"eV": 0.02, "percent_on_the_guest": 50}, "lowest_empty_orbital": {"eV": 2.1, "percent_on_the_guest": 27}}}}}, "structure": {"host": {"relaxed_in": "r²SCAN", "relaxed_by": "our DFT code", "cell": {"a": 5.671}, "sites": [["Ga", "3c", 0, 0.5, 0.5], ["Al", "1a", 0, 0, 0], ["As", "4e", 0.2498, 0.2498, 0.2498]], "starting_structure": "an ordered model of a disordered alloy, made by putting other elements into a structure from the Materials Project or the Crystallography Open Database and relaxing it with the learned potential PET-OMat"}, "defect_in_r²SCAN": {"supercell_vectors_Å": [[-5.671, -5.671, 5.671], [-5.671, 5.671, 5.671], [-5.671, 0.0, -11.342]], "the_16_nearest_atoms_from_the_guest_by_charge_Å": {"+2": [["As", 1.44, -1.45, -1.44], ["As", -1.44, -1.46, 1.43], ["As", -1.46, 1.43, -1.45], ["As", 1.47, 1.43, 1.44], ["Al", -0.02, 2.85, 2.86], ["Al", 0.02, 2.85, -2.87], ["Al", 0.05, -2.87, 2.85], ["Al", -0.05, -2.87, -2.87], ["Ga", -2.88, 0.03, 2.87], ["Ga", -2.89, 2.87, 0.03], ["Ga", 2.89, -0.07, 2.87], ["Ga", 2.9, 2.86, -0.05], ["Ga", 2.89, 0.04, -2.89], ["Ga", -2.88, -0.07, -2.89], ["Ga", -2.87, -2.91, -0.06], ["Ga", 2.88, -2.9, 0.05]], "+1": [["As", 1.5, 1.46, 1.43], ["As", -1.49, 1.45, -1.45], ["As", -1.47, -1.49, 1.42], ["As", 1.47, -1.48, -1.44], ["Al", 0.0, 2.84, 2.84], ["Al", 0.01, 2.84, -2.86], ["Al", 0.04, -2.87, 2.84], ["Ga", -2.86, 0.01, 2.85], ["Al", -0.03, -2.86, -2.86], ["Ga", 2.88, -0.05, 2.85], ["Ga", 2.87, 0.01, -2.87], ["Ga", -2.87, -0.05, -2.88], ["Ga", -2.89, 2.87, 0.01], ["Ga", 2.9, 2.87, -0.04], ["Ga", 2.88, -2.9, 0.02], ["Ga", -2.87, -2.9, -0.03]], "0": [["As", 1.48, 1.47, 1.47], ["As", -1.47, 1.47, -1.48], ["As", 1.48, -1.48, -1.47], ["As", -1.47, -1.49, 1.47], ["Al", 0.01, 2.86, 2.85], ["Ga", -2.86, -0.01, 2.85], ["Al", 0.01, -2.86, 2.85], ["Ga", -2.86, 2.86, -0.01], ["Al", 0.0, 2.86, -2.86], ["Al", 0.0, -2.86, -2.86], ["Ga", 2.87, 2.85, -0.01], ["Ga", 2.87, -0.01, 2.85], ["Ga", 2.87, -0.01, -2.86], ["Ga", -2.86, -0.01, -2.87], ["Ga", -2.86, -2.88, 0.0], ["Ga", 2.87, -2.87, -0.01]]}}}, "notes": {"on all the methods": ["Charges from +2 to −2 were calculated, in a supercell of 48 atoms whose images lie 9.8 Å apart. There, at one mean-value k-point, away from Γ, VASP relaxed 43 defect structures with PBEsol, and then, with r²SCAN, the best at each charge that the defect held. A relaxation stops, often at its first step in the second functional, once it is predicted to gain under 4 meV more in the first or 8 meV in the second (16 after its first step), and that gain is counted. One that runs out of steps may have up to 50 meV left. The size correction (after Kumagai and Oba) uses a static permittivity of 12.6. Of the structures in PBEsol, 24 began from random distortions, at charges of +2, +1, 0 and −1. Where PBEsol left other forms near the best there, the lowest few were relaxed in r²SCAN too. That stage found no clearly lower state that is counted.", "Only the nearest neighbours are listed, so longer bonds may be left out.", "Every value leaves out spin–orbit coupling, which in r²SCAN narrows the host's gap by 0.10 eV (8%).", "The host was relaxed with its symmetry kept. On a coarser k-mesh that both codes took, VASP's gap with the supercell's PAW files differs from our DFT code's in HSE06 by −0.017 eV (−1.0%), and in DD-RSH-CAM by −0.084 eV (−4.5%). The conduction-band bottom is set by our DFT code's gap, so depths below it from VASP's cells would change by as much against VASP's own.", "DD-RSH-CAM's share of exact exchange comes from the electronic permittivity in r²SCAN, and wasn't made self-consistent. Fitted to the screening in the random-phase approximation on r²SCAN's bands, its inverse range is 1.20 Å⁻¹.", "The search can still miss a lower structure. In 91 settled defects of a random sample, twelve further random starting structures at each charge that they held lowered the least energy at some Fermi level by over 0.1 eV in 11, in r²SCAN's first supercell. The median of those falls was 0.4 eV (17% of the gap), and the largest 1.9 eV. Counting unstable charges too, 27 of 424 states fell by over 0.1 eV. This record's values include no such further random structures.", "To scale any error here, 0.1 eV is 6% of this crystal's gap in HSE06. The tests and other runs of ours that the methods' notes cite mostly used earlier builds of the programs."], "on r²SCAN": ["Aligned by the mean electrostatic potential, HSE06's valence-band top lies 0.18 eV below r²SCAN's, and its conduction-band bottom 0.21 eV above r²SCAN's, whose gap is 1.28 eV with the supercell's settings. Unless it is said below, a deep level stays put while those edges move, so its depth changes by that edge's shift.", "With r²SCAN, VASP also relaxed the states that are stable or nearly so in a larger supercell, of 96 atoms whose images lie 13.9 Å apart, and corrected them likewise. That changed their energies by −0.20 eV at +2, −0.18 eV at +1, −0.15 eV at 0 and −0.12 eV at −1. In that cell they and the perfect crystal were last relaxed with four k-points in place of one, which by itself changed their energies by up to 0.09 eV. The results include those changes, while the structures and the relaxation that follows a capture are the first cell's. Any other charge takes the change of the nearest one that was repeated. Counting from the valence-band top, the first cell alone gave (+1/0) at 0.43 eV. A still larger cell might move the formation energy by up to as much again, either way.", "No negative state was found to be stable in the gap (though the crossing (0/−1) lies only 0.23 eV inside the conduction band).", "At a charge of +2, it has 4 As at 2.50 Å, where Ga had 4 As at 2.46 Å. At a charge of +1, with one unpaired electron and 81% of the atoms' spin on one Nb, it has 4 As at 2.53 Å, where Ga had 4 As at 2.46 Å. At a charge of 0, with two unpaired electrons and 83% of the atoms' spin on one Nb, it has 4 As at 2.56 Å, where Ga had 4 As at 2.46 Å.", "These energies put the crystal 3 meV per atom above its competing phases of other formulas, which is within the functional's error, so it is taken as level with them, which narrows the chemical potentials' range or fixes them.", "At a charge of +1 the defect can capture an electron from the conduction-band bottom, which frees 1.22 eV. The atoms then move, by 1.4 amu^½ Å in mass-weighted distance, and give 0.10 eV to phonons, so the emission peaks at 1.12 eV. Of that relaxation, 0.03 eV is the correction for the cell's size, mostly for the ions' polarisation beyond it. The motion and its forces are only those within the cell. They relax too little within the cell for the phonons' energy to be told from noise, but by a classical estimate the band is 0.17 eV wide at half its height at 300 K. As it came, that energy is 30 meV, for a Huang–Rhys factor of 3.3, which is only for information. The two states' parabolas cross 3.1 eV up, which is the classical barrier to capture without light. Any error in HSE06's gap passes into these energies. This isn't the light of a transition within Nb's own d or f shells, which wasn't calculated. With so little relaxation the barrier can't be told from noise either. In our tests of an earlier version of this method in GaN, emission peaks were 0.15 to 0.9 eV too low, or 4 to 26% of its gap.", "Where Nb has a partly filled d or f shell, its levels are less sure, since r²SCAN misplaces such a shell. That near the valence-band top, and at so high a charge, (+2/+1) may not lie in the gap at all, given the error of the correction for the cell's size.", "With the Fermi level at the valence-band top, the formation energy is 6.80 eV at a charge of −2. By these runs that charge is never stable, and in a larger cell the defect may not keep it.", "The level (+2/+1) lies inside r²SCAN's own valence band, and would leave the gap if it moved with that edge to HSE06's.", "The chemical potentials rest on energies at 0 K in r²SCAN, by our DFT code, of the elements, the host and any competing phases, each relaxed within its symmetry and searched for lower magnetic states in small cells. Those phases were picked from lists of known and predicted crystals by earlier calculations and learned potentials' estimates, so one may have been missed. Unmeasured cells that seem to be only the host with a little of the guest weren't counted.", "The formation energy depends only on the difference between the two chemical potentials, and other pairs may give the same."], "on HSE06": ["Our DFT code then relaxed the perfect cell and six of the defect's structures in HSE06, on the same lattice. The perfect cell's atoms hardly moved. The valence-band top and the gap of 1.67 eV are HSE06's by our DFT code for the crystal's own cell, whose atoms were relaxed likewise, but on a k-mesh and with its symmetry kept. That hardly changed the gap.", "At each structure's end our DFT code searched for a lower electronic state, with the net spin free. The atoms were held in that search, so it can miss a state that is lower only once they have moved. For the states that count it found none more than 0.03 eV lower.", "With r²SCAN, VASP also relaxed the states that are stable or nearly so in a larger supercell, of 96 atoms whose images lie 13.9 Å apart, and corrected them likewise. That changed their energies by −0.20 eV at +2, −0.18 eV at +1, −0.15 eV at 0 and −0.12 eV at −1. In that cell they and the perfect crystal were last relaxed with four k-points in place of one, which by itself changed their energies by up to 0.09 eV. HSE06 wasn't run in that cell, and its energies at those charges are given the same changes. Any other charge takes the change of the nearest one that was repeated.", "As the Fermi level rises through the gap, the defect's charge goes from +1 to 0. (+1/0) lies 0.41 eV above the valence-band top and 1.26 eV below the conduction-band bottom. No negative state was found to be stable in the gap (though the crossing (0/−1) lies only 0.22 eV inside the conduction band).", "Counting from the valence-band top, the study from r²SCAN's energies, in the same gap, has (+2/+1) at 0.02 eV; (+1/0) at 0.45 eV.", "At a charge of +1, with one unpaired electron and 82% of the atoms' spin on one Nb, it has 4 As at 2.51 Å, where Ga had 4 As at 2.46 Å. At a charge of 0, with two unpaired electrons and 78% of the atoms' spin on one Nb, it has 4 As at 2.54 Å, where Ga had 4 As at 2.46 Å.", "The defect's own relaxation in HSE06 gained 0.01 eV at +2, 0.01 eV at +1, 0.01 eV at 0, 0.01 eV at −1 and 0.01 eV at −2.", "At a charge of +1 the defect can capture an electron from the conduction-band bottom, which frees 1.26 eV. The atoms then move, by 1.4 amu^½ Å in mass-weighted distance, and give 0.12 eV to phonons, so the emission peaks at 1.14 eV. Of that relaxation, 0.03 eV is the correction for the cell's size, mostly for the ions' polarisation beyond it. The motion and its forces are only those within the cell. By the forces that set off that motion, the phonons' mean energy is 30 meV, and so the Huang–Rhys factor is 4.0. That makes the band 0.14 eV wide at half its height in the cold, and 0.20 eV at 300 K. The two states' parabolas cross 2.7 eV up, which is the classical barrier to capture without light. Any error in HSE06's gap passes into these energies. Stiff modes rule the phonons' mean energy, so the Huang–Rhys factor is a lower bound. This isn't the light of a transition within Nb's own d or f shells, which wasn't calculated. This hybrid's light, as it's calculated here, wasn't checked against measurement.", "Where Nb has a partly filled d or f shell, its levels are less sure, since its starting structures and spins come from semilocal functionals, and a hybrid too can misplace such a shell."], "on DD-RSH-CAM": ["Our DFT code then relaxed the perfect cell and six of the defect's structures in DD-RSH-CAM, on the same lattice. The perfect cell's atoms moved by up to 0.01 Å, which gained 0.01 eV, and the defect's structures were given the same moves beforehand. The valence-band top and the gap of 1.89 eV are DD-RSH-CAM's by our DFT code for the crystal's own cell, whose atoms were relaxed likewise, but on a k-mesh and with its symmetry kept. That widened the gap by 0.01 eV. DD-RSH-CAM's share of exact exchange falls from 100% at short range to 9% at long range, which is the inverse of the crystal's electronic permittivity, and is half way between at 0.4 Å.", "At each structure's end our DFT code searched for a lower electronic state, with the net spin free. The atoms were held in that search, so it can miss a state that is lower only once they have moved. For the states that count it found none more than 0.03 eV lower.", "With r²SCAN, VASP also relaxed the states that are stable or nearly so in a larger supercell, of 96 atoms whose images lie 13.9 Å apart, and corrected them likewise. That changed their energies by −0.20 eV at +2, −0.18 eV at +1, −0.15 eV at 0 and −0.12 eV at −1. In that cell they and the perfect crystal were last relaxed with four k-points in place of one, which by itself changed their energies by up to 0.09 eV. DD-RSH-CAM wasn't run in that cell, and its energies at those charges are given the same changes. Any other charge takes the change of the nearest one that was repeated.", "No negative state was found to be stable in the gap (though the crossing (0/−1) lies only 0.04 eV inside the conduction band).", "Counting from the valence-band top, the study from r²SCAN's energies, in HSE06's gap of 1.7 eV, has (+2/+1) at 0.02 eV; (+1/0) at 0.45 eV. That puts (+2/+1) 1.65 eV and (+1/0) 1.22 eV below HSE06's conduction-band bottom.", "At a charge of +1, with one unpaired electron and 83% of the atoms' spin on one Nb, it has 4 As at 2.50 Å, where Ga had 4 As at 2.46 Å. At a charge of 0, with two unpaired electrons and 78% of the atoms' spin on one Nb, it has 4 As at 2.53 Å, where Ga had 4 As at 2.46 Å.", "The defect's own relaxation in DD-RSH-CAM gained 0.02 eV at +2, 0.01 eV at +1, 0.01 eV at 0, 0.01 eV at −1 and 0.01 eV at −2.", "Of that relaxation, 0.03 eV is the correction for the cell's size, mostly for the ions' polarisation beyond it. The motion and its forces are only those within the cell. By the forces that set off that motion, the phonons' mean energy is 30 meV, and so the Huang–Rhys factor is 4.5. That makes the band 0.15 eV wide at half its height in the cold, and 0.21 eV at 300 K. The two states' parabolas cross 3.4 eV up, which is the classical barrier to capture without light. Any error in DD-RSH-CAM's gap passes into these energies. Stiff modes rule the phonons' mean energy, so the Huang–Rhys factor is a lower bound. This isn't the light of a transition within Nb's own d or f shells, which wasn't calculated. This hybrid's light, as it's calculated here, wasn't checked against measurement.", "Where Nb has a partly filled d or f shell, its levels are less sure, since its starting structures and spins come from semilocal functionals, and a hybrid too can misplace such a shell."]}, "run_times": ["HSE06 single point, with a search for lower states, in our DFT code, 2 runs (48 atoms): 113 to 141 s each on 8 vCPUs (AMD EPYC).", "HSE06 relaxation, with a search for lower states, in our DFT code, 7 runs (48 atoms): 70 to 2,440 s each on 8 vCPUs (AMD EPYC, Intel Xeon).", "HSE06 band edges of the host in our DFT code (8 atoms): 5 s on 16 vCPUs (AMD EPYC).", "HSE06 relaxation of the host's own cell in our DFT code (8 atoms): 14 s on 8 vCPUs (AMD EPYC).", "HSE06 band edges of the host in our DFT code (8 atoms): 12 s on 8 vCPUs (AMD EPYC).", "DD-RSH-CAM single point, with a search for lower states, in our DFT code, 2 runs (48 atoms): 141 to 180 s each on 8 vCPUs (AMD EPYC).", "DD-RSH-CAM relaxation, with a search for lower states, in our DFT code, 7 runs (48 atoms): 105 to 3,614 s each on 8 vCPUs (AMD EPYC, Intel Xeon).", "DD-RSH-CAM band edges of the host in our DFT code (8 atoms): 8 s on 16 vCPUs (AMD EPYC).", "DD-RSH-CAM relaxation of the host's own cell in our DFT code (8 atoms): 29 s on 8 vCPUs (Intel Xeon).", "DD-RSH-CAM band edges of the host in our DFT code (8 atoms): 76 s on 8 vCPUs (Intel Xeon).", "HSE06 single point of a reference in our DFT code, 2 runs (1 to 4 atoms): 20 to 23 s each on 8 vCPUs (AMD EPYC).", "r²SCAN single point, with a search for lower states, in our DFT code, 4 runs (48 atoms): 27 to 102 s each on 8 vCPUs (AMD EPYC, Intel Xeon).", "r²SCAN single point of a reference in our DFT code, 2 runs (1 to 4 atoms): 4 s each on 8 vCPUs (AMD EPYC).", "G₀W₀ of the host in our DFT code (8 atoms): 9 s on 16 vCPUs (AMD EPYC).", "G₀W₀ of a doped supercell in our DFT code (48 atoms): 47 s on 16 vCPUs (AMD EPYC)."]}